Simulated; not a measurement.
{"formula": "LaMg2Ge", "space_group": "P4/mmm", "property": "optical response and colour of a metal", "method": {"name": "r²SCAN", "program": "dft", "known_error": "In our tests on 21 metals, its reflectance near 633 nm missed the measured one by 4 percentage points in the median, but by 19 to 28 in copper, TiN and AuAl₂, and in an earlier test by 38 in VN."}, "notes": ["The spectrum is that of independent particles, without local fields or spin–orbit coupling. The free electrons' damping isn't calculated, but taken as 0.1 eV. The transitions between bands are smeared by 0.1 eV, and their lifetimes, which would smooth peaks and dips, are left out.", "A reflectance is a flat surface's at normal incidence, and the colour is that of its mirror reflection in daylight. They and ε are means over polarisations. The film is free-standing and has that mean ε, and the sunlight is AM1.5G. The sphere is far smaller than the wavelength, and a value for a range is a mean over photon energy.", "r²SCAN misplaces the f levels of La, so the transitions from or to them are unreliable.", "The lowest plasmon is taken as the first energy at which ε₁ rises through zero with an ε₂ under 2, or under 5 if that zero is sharp. The strongest peak of energy loss can lie far higher. Over 8 eV ε₁ often grazes zero, so the plasmon can be many eV wide, and another zero could have counted. Its energy hasn't been tested against measurement."], "values": {"unscreened_plasma_energy_of_free_electrons_eV": 4.87, "polarisation_of_plasmon_and_onset": "none, as they are those of the mean ε", "lowest_plasmon_eV": 12.76, "interband_onset_eV": null, "reflectance_percent": {"450 nm": 54, "550 nm": 61, "633 nm": 64, "650 nm": 64}, "permittivity_at_633_nm": {"ε1": -8.8, "ε2": 24}, "interband_ε2": {"0.5 eV": 24, "0.75 eV": 25, "1 eV": 22, "1.25 eV": 19, "1.5 eV": 20, "2 eV": 22, "3 eV": 10, "5 eV": 6.9}, "plasmonic_quality_−ε1/ε2_at_633_nm": 0.36, "colour_CIELAB": {"L*": 83, "a*": 0, "b*": 6, "C*": 6}, "sunlight_absorbed_by_an_opaque_piece_percent": 40, "daylight_through_a_10_nm_film_percent": 25, "width_of_hyperbolic_range_eV": 0.0, "absorption_of_a_small_sphere_in_water_um2_per_um3": {"400 to 700 nm": 19, "700 to 1350 nm": 5.7}, "mean_interband_ε2_from_800_to_2500_nm": 22}, "structure": {"cell": {"a": 4.481, "c": 4.943}, "sites": [["La", "1a", 0, 0, 0], ["Mg", "2e", 0, 0.5, 0.5], ["Ge", "1c", 0.5, 0.5, 0]], "relaxed_in": "r²SCAN", "starting_structure": "a guess, made by putting other elements into a known structure and scaling its cell"}, "ground_state": {"method": "r²SCAN", "program": "dft", "energy_above_hull_meV_per_atom": 184, "magnetic_order": "none"}, "notes_on_the_results": {"notes": ["The mean ε₁ first rises through zero at 1.32 eV, but with an ε₂ of 20 that is too damped to count as a plasmon. The lowest zero that is sharp, or has little loss, is the plasmon at 12.76 eV.", "Up to 8 eV, the mean ε₂ of the transitions between bands has local peaks of 29 at 1.8 eV and 7.4 at 5.3 eV. It is already over 1 at 0.3 eV, the lowest energy that is looked at, so no onset is given. A clear window, in which it stays under 1 just above the plasmon, is looked for only where the plasmon lies under 5 eV.", "At 633 nm, depending on the polarisation, it reflects 63% across c and 67% along c, a contrast of 4 points.", "The absorption of a small sphere of it in water has no strong, clear peak between 0.5 and 5 eV, but rises to 72 μm² per μm³ by 5 eV. The sphere's plasmon needs ε₁ near −3.5 and a small ε₂.", "From 4.30 eV to 5.12 eV, ε₁ is negative for one polarisation and positive for another, and that is the widest of several such stretches. But to count as hyperbolic it has to be larger in size than ε₂ in both, and no such range is 0.05 eV wide. Within that stretch it comes nearest at 4.88 eV, where ε is 0.92 + 7.4i across c and −6.0 + 6.2i along c."]}, "run_times": {"this_property": ["r²SCAN single point with independent-particle optics (4 atoms, 588 k-points, 294-point k-mesh for the optics, 65 bands, k·p interpolation between the k-points): 18 s on 4 vCPUs (AMD EPYC)."]}}